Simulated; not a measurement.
{"material": "amorphous La₀.₈Nb₀.₂O₁.₇ on monolayer WS₂", "family": "amorphous insulators on monolayer channels", "design": {"channel": "WS2", "host": "La", "guest": "Nb", "share": 0.2, "nitrogen": 0}, "what": "one periodic stack of amorphous La₀.₈Nb₀.₂O₁.₇ and monolayer WS₂, with two interfaces", "formula": "La32Nb8W12H8O72S24", "method": "A stack is periodic, with one perfect trigonal prismatic sheet of 12 formula units between the two faces of a film of the insulator. The film was melted and quenched alone by the learned potential PET-MAD, with every mass set to 25 u, and four hydrogens on each face, which extra anions balance (two H₂O in an oxide). Restraints kept it within 21 Å, the anions apart, and each hydrogen on an anion near its face. That potential, with D3's dispersion, laid the sheet on the film and set the stack's height. Then r²SCAN+rVV10 relaxed its atoms for up to about eight steps at Γ, and r²SCAN at one other k-point lined up the sheet and the film's middle by the potentials at their atoms. The insulator's edges are medians over 6 cells of the glass alone, which PET-MAD quenched and r²SCAN relaxed. They are from PBE0 with 1/ε∞ of exact exchange, in one snapshot of PET-MAD's zero-point and 300 K vibrations. The sheet is cut from the 2H crystal, as r²SCAN+rVV10 relaxes that. Its edges are the free sheet's in HSE06, each moved as spin–orbit coupling moves r²SCAN's. The code is our DFT code, but for the crystal, the spin–orbit shifts and the glass's ε∞, which are VASP's.", "check_against_measurements": {"summary": "This method failed its check, against 20 barriers for holes by photoemission on MoS₂ and WS₂ of one or more layers. A change of insulator was 1.31 eV off (root mean square), where 0.5 was allowed and predicting no change gives 1.28. The values were 1.0 eV off, and the worst, one each of TiO₂ and ZnO, 2.5 eV. Three changes of channel on silica were 0.95 eV off, against 0.57. Six conduction edges by internal photoemission were from 0.4 eV too low to 1.4 eV too high. These figures are from before hydrogen was tethered to the anions in the melt. The channel's gap, which the barrier for electrons subtracts, is unchecked, as are the density, the permittivity and the bonds.", "properties": {}}, "caveats": ["The barriers rest on the dipoles of the film's faces, which the potential and the assumed amount of hydrogen set, and the standard errors leave that out. The potential feels no long-range field, and nothing keeps a film unpolarised. So a stack's barriers are for the film's middle, between faces whose own can differ by 2 eV. An insulator that is grown on a sheet may meet it quite differently, and its screening of the sheet's gap isn't included.", "A stack has a gap if r²SCAN gives it over 0.3 eV at its one k-point. The others are averaged in, and the mean is unsound if they are the majority.", "By our own rule, a cell is partly crystallised if its cations' strongest Bragg peak is over half a perfect crystal's. Glassy ones have 0.15 to 0.4 of it, and some lie between.", "The hybrid's gaps of these glasses can miss those of real films by about 2 eV either way. Silica's is 9.9 eV against a measured 8.9 (Afanas'ev and Stesmans, 2000).", "The quick quench leaves defects in some films, such as molecules of water, or silicon with under four anions."], "this_stack": {"electron_barrier_ev": 2.561, "hole_barrier_ev": 0.778, "r2scan_gap_at_one_k_point_ev": 2.108}, "mean_of_all_stacks": {"electron_barrier_ev": 3.035, "hole_barrier_ev": 0.305, "percent_with_a_gap": 100.0}, "partly_crystallised": false, "strongest_bragg_peak_of_the_cations": 0.363, "closest_pair_across_without_hydrogen": {"atoms": "S–O", "angstrom": 2.77}, "hydrogens_on_no_anion": 0, "oxygens_with_two_or_more_hydrogens": 1, "quench_ps": 15.3, "structure_from_learned_potential": {"lattice_angstrom": [[10.97, 0.0, 0.0], [-5.485, 9.5, 0.0], [0.0, 0.0, 25.811]], "sites_fractional": [["W", 0.1517, 0.6631, 0.0592], ["S", 0.8185, 0.3305, 0.9975], ["S", 0.8203, 0.331, 0.1184], ["W", 0.3192, 0.9969, 0.0593], ["S", 0.9862, 0.6642, 0.9983], ["S", 0.9845, 0.6628, 0.1192], ["W", 0.1535, 0.1649, 0.0573], ["S", 0.8206, 0.8303, 0.997], ["S", 0.8182, 0.8302, 0.1186], ["W", 0.3181, 0.4967, 0.0576], ["S", 0.9858, 0.164, 0.9969], ["S", 0.9866, 0.1651, 0.1163], ["W", 0.4864, 0.8308, 0.0586], ["S", 0.1527, 0.4992, 0.997], ["S", 0.1522, 0.4961, 0.1188], ["W", 0.4862, 0.3308, 0.058], ["S", 0.1532, 0.9963, 0.9984], ["S", 0.1523, 0.9996, 0.1186], ["W", 0.6534, 0.6637, 0.0575], ["S", 0.3203, 0.3317, 0.9974], ["S", 0.3193, 0.3305, 0.1183], ["W", 0.8192, 0.9962, 0.0577], ["S", 0.4859, 0.6652, 0.9975], ["S", 0.4855, 0.6616, 0.1171], ["W", 0.6534, 0.1639, 0.0583], ["S", 0.3174, 0.8296, 0.9999], ["S", 0.3199, 0.8302, 0.1196], ["W", 0.8188, 0.4971, 0.0583], ["S", 0.4853, 0.1617, 0.998], ["S", 0.4869, 0.165, 0.1189], ["W", 0.9853, 0.8302, 0.0588], ["S", 0.6529, 0.4967, 0.9973], ["S", 0.6523, 0.4973, 0.1185], ["W", 0.9865, 0.3319, 0.0572], ["S", 0.653, 0.997, 0.9981], ["S", 0.6539, 0.9984, 0.1189], ["La", 0.0912, 0.6815, 0.3914], ["O", 0.2723, 0.3064, 0.2693], ["O", 0.0059, 0.2039, 0.4133], ["O", 0.1466, 0.6037, 0.281], ["O", 0.512, 0.5469, 0.3142], ["O", 0.9266, 0.17, 0.7237], ["O", 0.118, 0.8379, 0.5835], ["O", 0.1431, 0.8461, 0.217], ["La", 0.7697, 0.7072, 0.3304], ["O", 0.6169, 0.274, 0.8061], ["La", 0.1136, 0.0556, 0.4011], ["O", 0.2903, 0.3488, 0.3792], ["Nb", 0.7784, 0.4602, 0.7865], ["O", 0.0445, 0.7992, 0.3167], ["O", 0.9239, 0.325, 0.4949], ["Nb", 0.3977, 0.349, 0.3232], ["O", 0.9649, 0.9869, 0.6112], ["O", 0.7378, 0.9675, 0.8427], ["Nb", 0.0726, 0.3842, 0.4494], ["La", 0.0337, 0.5972, 0.5451], ["La", 0.4168, 0.7152, 0.3007], ["O", 0.6541, 0.7858, 0.7416], ["La", 0.0684, 0.303, 0.3166], ["O", 0.7085, 0.2737, 0.3992], ["O", 0.9442, 0.6428, 0.8017], ["La", 0.4328, 0.4679, 0.827], ["O", 0.6724, 0.5584, 0.7942], ["O", 0.634, 0.5223, 0.4239], ["O", 0.1814, 0.6239, 0.7365], ["O", 0.7909, 0.1272, 0.5908], ["O", 0.6493, 0.3484, 0.4968], ["La", 0.7754, 0.029, 0.3923], ["O", 0.288, 0.0683, 0.7872], ["O", 0.6495, 0.1236, 0.6995], ["O", 0.2716, 0.1299, 0.6713], ["La", 0.4316, 0.3884, 0.4796], ["O", 0.2398, 0.6424, 0.6028], ["O", 0.1723, 0.5885, 0.4686], ["La", 0.764, 0.3572, 0.3094], ["O", 0.1671, 0.6974, 0.8903], ["O", 0.5384, 0.8001, 0.223], ["O", 0.8424, 0.5435, 0.3627], ["O", 0.5363, 0.6481, 0.4987], ["La", 0.4785, 0.6873, 0.5841], ["O", 0.5634, 0.9899, 0.4312], ["O", 0.8546, 0.6684, 0.5584], ["O", 0.7241, 0.7497, 0.6269], ["O", 0.1877, 0.3607, 0.8097], ["O", 0.8914, 0.3761, 0.8067], ["La", 0.7721, 0.9859, 0.6645], ["La", 0.1203, 0.4734, 0.664], ["La", 0.1277, 0.5309, 0.8201], ["O", 0.5968, 0.7007, 0.8718], ["La", 0.4348, 0.0561, 0.3751], ["O", 0.2726, 0.1052, 0.3307], ["La", 0.7578, 0.1411, 0.7835], ["Nb", 0.7451, 0.4394, 0.4361], ["O", 0.8217, 0.1823, 0.3136], ["O", 0.1597, 0.2876, 0.648], ["Nb", 0.0489, 0.6944, 0.2596], ["O", 0.4149, 0.5041, 0.6393], ["O", 0.3317, 0.92, 0.7063], ["O", 0.4289, 0.8669, 0.5298], ["O", 0.5371, 0.2949, 0.3231], ["Nb", 0.9277, 0.7991, 0.6137], ["La", 0.7493, 0.9979, 0.2518], ["O", 0.5212, 0.8475, 0.6471], ["O", 0.1398, 0.9063, 0.8762], ["O", 0.7548, 0.4368, 0.7164], ["O", 0.9454, 0.7343, 0.6771], ["O", 0.3402, 0.7762, 0.3715], ["O", 0.9882, 0.9464, 0.7632], ["Nb", 0.5403, 0.8366, 0.8566], ["O", 0.8601, 0.5628, 0.2508], ["O", 0.3642, 0.1741, 0.4454], ["O", 0.9413, 0.4469, 0.6126], ["O", 0.994, 0.1768, 0.2316], ["La", 0.4343, 0.7898, 0.7339], ["La", 0.4651, 0.1775, 0.7285], ["O", 0.9984, 0.0648, 0.3232], ["Nb", 0.3342, 0.2931, 0.6303], ["La", 0.9926, 0.1415, 0.5433], ["O", 0.3855, 0.6757, 0.819], ["O", 0.7825, 0.9838, 0.4918], ["O", 0.8606, 0.849, 0.2475], ["La", 0.124, 0.0384, 0.2573], ["O", 0.859, 0.8533, 0.4023], ["O", 0.5093, 0.9571, 0.8024], ["O", 0.0554, 0.4498, 0.3812], ["La", 0.4175, 0.7551, 0.4552], ["La", 0.7976, 0.7731, 0.4848], ["O", 0.4142, 0.3795, 0.7428], ["O", 0.3084, 0.2401, 0.5604], ["O", 0.213, 0.8996, 0.4316], ["La", 0.3525, 0.9105, 0.6187], ["La", 0.6487, 0.1048, 0.5139], ["O", 0.0487, 0.9929, 0.496], ["La", 0.2618, 0.0102, 0.5123], ["La", 0.6209, 0.5708, 0.6964], ["La", 0.8113, 0.8026, 0.8174], ["O", 0.1967, 0.3517, 0.4895], ["La", 0.1413, 0.1875, 0.7455], ["La", 0.1141, 0.8346, 0.7487], ["O", 0.5087, 0.1183, 0.5791], ["O", 0.5298, 0.3457, 0.6481], ["O", 0.5101, 0.9909, 0.2895], ["La", 0.3922, 0.0653, 0.8624], ["La", 0.7089, 0.2828, 0.6303], ["O", 0.4655, 0.9002, 0.9048], ["O", 0.9152, 0.5925, 0.4627], ["O", 0.4091, 0.2838, 0.8844], ["O", 0.6607, 0.8551, 0.3267], ["H", 0.0207, 0.2193, 0.1976], ["H", 0.4596, 0.9978, 0.2601], ["H", 0.515, 0.7503, 0.1902], ["H", 0.8364, 0.7948, 0.2158], ["H", 0.2515, 0.7392, 0.9114], ["H", 0.1067, 0.9215, 0.9089], ["H", 0.3907, 0.2979, 0.9199], ["H", 0.1435, 0.7787, 0.8859]]}, "structure_after_r2scan": {"lattice_angstrom": [[10.97, 0.0, 0.0], [-5.485, 9.5, 0.0], [0.0, 0.0, 25.811]], "sites_fractional": [["W", 0.1081, 0.6858, 0.058], ["S", 0.773, 0.3516, 0.997], ["S", 0.7751, 0.3531, 0.1191], ["W", 0.2744, 0.0174, 0.059], ["S", 0.9412, 0.6855, 0.997], ["S", 0.9405, 0.6846, 0.1188], ["W", 0.107, 0.1853, 0.058], ["S", 0.7745, 0.8516, 0.9969], ["S", 0.7736, 0.8512, 0.1184], ["W", 0.273, 0.5175, 0.0572], ["S", 0.9407, 0.1852, 0.9967], ["S", 0.9391, 0.1862, 0.1176], ["W", 0.4419, 0.8523, 0.0575], ["S", 0.1067, 0.5189, 0.9967], ["S", 0.1073, 0.5182, 0.1187], ["W", 0.4409, 0.3516, 0.058], ["S", 0.108, 0.0186, 0.9982], ["S", 0.1071, 0.0185, 0.1193], ["W", 0.607, 0.6841, 0.0573], ["S", 0.2739, 0.3509, 0.997], ["S", 0.274, 0.3523, 0.1187], ["W", 0.7742, 0.0185, 0.0578], ["S", 0.4404, 0.6848, 0.9965], ["S", 0.4384, 0.6828, 0.1172], ["W", 0.6087, 0.1853, 0.0587], ["S", 0.2748, 0.8528, 0.9977], ["S", 0.2767, 0.851, 0.1187], ["W", 0.7737, 0.5187, 0.0578], ["S", 0.4413, 0.1831, 0.9983], ["S", 0.4413, 0.1854, 0.1195], ["W", 0.9406, 0.8512, 0.0582], ["S", 0.6067, 0.5174, 0.9966], ["S", 0.6073, 0.5187, 0.1188], ["W", 0.9403, 0.3525, 0.0574], ["S", 0.6094, 0.0204, 0.9976], ["S", 0.608, 0.0181, 0.1193], ["La", 0.1127, 0.6787, 0.3899], ["O", 0.2893, 0.3008, 0.2673], ["O", 0.0207, 0.2044, 0.41], ["O", 0.1722, 0.6039, 0.2784], ["O", 0.5249, 0.5458, 0.3119], ["O", 0.9502, 0.1758, 0.7244], ["O", 0.1252, 0.8244, 0.5864], ["O", 0.1488, 0.8337, 0.2131], ["La", 0.7826, 0.7013, 0.3349], ["O", 0.6145, 0.2614, 0.8094], ["La", 0.1292, 0.0573, 0.4024], ["O", 0.305, 0.3431, 0.3777], ["Nb", 0.7816, 0.4489, 0.7909], ["O", 0.0607, 0.7921, 0.315], ["O", 0.9498, 0.3226, 0.496], ["Nb", 0.4139, 0.3472, 0.3218], ["O", 0.9654, 0.9657, 0.6095], ["O", 0.7457, 0.9621, 0.8447], ["Nb", 0.0988, 0.3838, 0.4495], ["La", 0.0459, 0.5852, 0.5446], ["La", 0.4375, 0.7197, 0.299], ["O", 0.6648, 0.7788, 0.745], ["La", 0.0902, 0.3026, 0.3164], ["O", 0.7333, 0.2677, 0.3952], ["O", 0.9549, 0.631, 0.7997], ["La", 0.442, 0.4667, 0.8316], ["O", 0.6817, 0.5507, 0.7999], ["O", 0.6555, 0.5204, 0.4184], ["O", 0.1945, 0.6168, 0.7352], ["O", 0.8063, 0.1202, 0.594], ["O", 0.6652, 0.3422, 0.4908], ["La", 0.7899, 0.0338, 0.3938], ["O", 0.2916, 0.0555, 0.787], ["O", 0.6594, 0.1085, 0.7025], ["O", 0.267, 0.1389, 0.6752], ["La", 0.4585, 0.3854, 0.4774], ["O", 0.2526, 0.633, 0.601], ["O", 0.1953, 0.5859, 0.4702], ["La", 0.7729, 0.3471, 0.3041], ["O", 0.1785, 0.6968, 0.8893], ["O", 0.5668, 0.8042, 0.2191], ["O", 0.8628, 0.5356, 0.3584], ["O", 0.5527, 0.6411, 0.4986], ["La", 0.4934, 0.6746, 0.5849], ["O", 0.5759, 0.9921, 0.4339], ["O", 0.8632, 0.654, 0.5571], ["O", 0.7238, 0.7281, 0.6264], ["O", 0.1957, 0.3566, 0.8171], ["O", 0.8901, 0.3648, 0.8168], ["La", 0.7881, 0.9772, 0.6654], ["La", 0.1391, 0.4597, 0.6612], ["La", 0.1316, 0.5254, 0.8181], ["O", 0.6021, 0.697, 0.877], ["La", 0.4484, 0.0516, 0.3756], ["O", 0.2854, 0.0998, 0.3314], ["La", 0.7703, 0.1365, 0.7841], ["Nb", 0.7663, 0.4351, 0.4309], ["O", 0.8475, 0.1877, 0.3092], ["O", 0.1573, 0.2779, 0.6203], ["Nb", 0.0648, 0.686, 0.2584], ["O", 0.4076, 0.4893, 0.6463], ["O", 0.3396, 0.9174, 0.7035], ["O", 0.4538, 0.8589, 0.5319], ["O", 0.5507, 0.2907, 0.3223], ["Nb", 0.9328, 0.7809, 0.6134], ["La", 0.7808, 0.9942, 0.2552], ["O", 0.5341, 0.8363, 0.648], ["O", 0.1573, 0.9131, 0.8842], ["O", 0.7538, 0.4174, 0.721], ["O", 0.9364, 0.7157, 0.679], ["O", 0.3636, 0.781, 0.3698], ["O", 0.9963, 0.9375, 0.7651], ["Nb", 0.5459, 0.83, 0.8579], ["O", 0.883, 0.5465, 0.2437], ["O", 0.3775, 0.167, 0.4442], ["O", 0.9549, 0.4386, 0.6136], ["O", 0.0218, 0.1632, 0.2265], ["La", 0.4459, 0.789, 0.7343], ["La", 0.4725, 0.1716, 0.7281], ["O", 0.0034, 0.0531, 0.3212], ["Nb", 0.3414, 0.2883, 0.6281], ["La", 0.0153, 0.1469, 0.5466], ["O", 0.3941, 0.6709, 0.8201], ["O", 0.7926, 0.9778, 0.4901], ["O", 0.8698, 0.8289, 0.2475], ["La", 0.1383, 0.027, 0.2601], ["O", 0.8769, 0.8515, 0.4035], ["O", 0.518, 0.953, 0.8044], ["O", 0.0971, 0.4572, 0.3806], ["La", 0.4398, 0.7549, 0.4554], ["La", 0.8156, 0.7769, 0.4862], ["O", 0.4232, 0.3732, 0.7494], ["O", 0.3428, 0.2377, 0.5588], ["O", 0.2279, 0.8934, 0.4322], ["La", 0.3678, 0.8976, 0.6162], ["La", 0.6672, 0.1018, 0.5159], ["O", 0.0663, 0.9917, 0.4965], ["La", 0.2756, 0.0059, 0.5121], ["La", 0.6281, 0.5597, 0.6988], ["La", 0.8174, 0.7967, 0.8174], ["O", 0.2186, 0.3414, 0.4865], ["La", 0.1546, 0.1794, 0.7563], ["La", 0.1185, 0.8216, 0.7439], ["O", 0.5288, 0.1139, 0.5819], ["O", 0.5361, 0.3378, 0.6495], ["O", 0.5387, 0.9953, 0.2869], ["La", 0.4039, 0.0631, 0.8606], ["La", 0.7248, 0.2742, 0.6341], ["O", 0.461, 0.8839, 0.9066], ["O", 0.9353, 0.582, 0.4596], ["O", 0.3979, 0.2711, 0.8877], ["O", 0.6776, 0.8532, 0.3293], ["H", 0.0738, 0.2247, 0.1983], ["H", 0.4898, 0.0041, 0.2573], ["H", 0.5682, 0.7311, 0.1988], ["H", 0.8467, 0.7649, 0.2187], ["H", 0.2759, 0.7468, 0.9018], ["H", 0.1149, 0.9313, 0.9137], ["H", 0.3239, 0.2505, 0.9123], ["H", 0.1532, 0.7764, 0.889]]}, "definitions": "The barrier for holes is the channel's valence edge less the insulator's, and that for electrons is the insulator's conduction edge less the channel's. By our own rule, the glass's valence edge passes over one filled level for every 20 anions, which in oxides usually puts it 0.2 to 0.7 eV under the highest, and with nitrogen can put it further. Its conduction edge passes over up to as many empty levels that are spread over fewer than ten atoms.", "run_times": ["r²SCAN and HSE06 on the channel in our DFT code, 2 runs (3 to 12 atoms): 22 to 28 s each on 16 vCPUs (AMD EPYC, Intel Xeon).", "melt, quench and vibrations of the glass with PET-MAD, 6 runs (92 atoms): 1,123 to 1,785 s each on 4 vCPUs (AMD EPYC, Intel Xeon).", "r²SCAN relaxation of the glass in our DFT code, 6 runs (92 atoms): 192 to 1,268 s each on 16 vCPUs (AMD EPYC, Intel Xeon).", "levels of the glass in our DFT code, once with HSE06 and twice with dielectric-dependent PBE0, 6 runs (92 atoms): 231 to 415 s each on 16 vCPUs (AMD EPYC, Intel Xeon).", "melt and quench of the film with PET-MAD, 16 runs (120 atoms): 794 to 2,094 s each on 4 vCPUs (AMD EPYC, Intel Xeon).", "relaxation of the sheet on the film with PET-MAD and D3, 16 runs (156 atoms): 284 to 570 s each on 4 vCPUs (AMD EPYC, Intel Xeon).", "r²SCAN+rVV10 relaxation of the stack in our DFT code, 16 runs (156 atoms): 83 to 172 s each on 16 vCPUs (AMD EPYC, Intel Xeon)."]}